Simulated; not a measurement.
{"formula": "Na2CuRhCl6", "space_group": "R3", "property": "band gap", "method": {"name": "HSE06, without phonons or spin–orbit coupling, but for the values that name the coupling", "program": "dft", "known_error": "In our tests on 13 compounds of Ru, Rh or Os without moments, to which it gave under 2.3 eV, HSE06's gap was always wider than the measured one, by 0.35 eV on average."}, "notes": ["HSE06's band edges were sought on its k-mesh, at points where the ground state's bands lie at or near their edges, and where its own levels pointed to a narrower gap. So a place that symmetry doesn't fix is usually taken from those bands, and is only rough.", "Coordinates of k are in the reciprocal axes of the conventional cell.", "The remaining notes are on the crystal's structure and ground state.", "r²SCAN binds monovalent Cu in halides too weakly against divalent Cu and the metal, by 0.3 to 0.5 eV for each Cu atom in our tests against measurement. So it makes the real CuCl, CuBr and CuI unstable, and halides with less Cu too stable."], "structure": {"cell": {"a": 6.576, "c": 16.649}, "sites": [["Na", "3a", 0, 0, 0], ["Na", "3a", 0, 0, 0.4937], ["Cu", "3a", 0, 0, 0.2106], ["Rh", "3a", 0, 0, 0.7056], ["Cl", "9b", 0.0063, 0.4072, 0.4533], ["Cl", "9b", 0.0732, 0.7276, 0.2885]], "relaxed_in": "r²SCAN", "starting_structure": "a calculated one from the Alexandria database"}, "values": {"band_gap_eV": 1.92, "gap_type": "indirect", "valence_top_at": "zone-boundary point k = (0.5, 0, 0.5)", "conduction_bottom_at": "zone-boundary point k = (0, 0.5, 1)", "least_direct_gap_eV": 2.24, "least_direct_gap_at": "near k = (0.42, −0.4, 0.86)", "band_gap_with_spin_orbit_eV": 1.91}, "ground_state": {"method": "r²SCAN", "program": "dft", "energy_above_hull_meV_per_atom": 41, "band_gap_eV": 0.96, "magnetic_order": "none"}, "notes_on_the_results": {"notes": ["The gap with spin–orbit coupling is HSE06's, less the 0.01 eV that the coupling takes from the gap in r²SCAN on this structure."]}, "run_times": {"this_property": ["HSE06 single point with band energies (10 atoms, 4×4×4 k-mesh, bands at 1 k-point): 34 s on 16 vCPUs (Intel Xeon).", "r²SCAN+SOC single point with band energies (10 atoms, 4×4×4 k-mesh, with a search for the band edges over many further k-points): 43 s on 16 vCPUs (Intel Xeon).", "Together these used 21 vCPU-minutes.", "Of these, the runs added for a study of the band edges with spin–orbit coupling (methods run: r²SCAN+SOC) used 11 vCPU-minutes.", "A calculation may also rest on runs that weren't added for it."]}}